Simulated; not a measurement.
{"formula": "Ti3Co20B6", "space_group": "Fm-3m", "property": "magnetic moments under pressure", "method": {"name": "r²SCAN, from cells of slightly less and more volume with the shape and atoms relaxed, at 0 K", "program": "dft", "known_error": "In our tests of r²SCAN on three strongly magnetic metals, the net moment's fall with pressure was within 12% of the measured one in two of them, but three times too small in YFe₂, and in 29 crystals whose d ln m/d ln V was 1 or more, another meta-GGA found no magnetic order in half, and typically differed by a factor of two in the rest."}, "notes": ["The remaining notes are on the crystal's structure and ground state.", "r²SCAN puts the magnetic metals Cr, Fe and Co too low in energy beside many of their compounds, so one that has been made can seem unstable, most of all where that element is among its competing phases.", "r²SCAN can give a metal moments that are too large, or that the real one lacks, and can choose the wrong order."], "structure": {"cell": {"a": 10.459}, "sites": [["Ti", "4a", 0, 0, 0], ["Ti", "8c", 0.25, 0.25, 0.25], ["Co", "32f", 0.383, 0.383, 0.383], ["Co", "48h", 0, 0.1735, 0.1735], ["B", "24e", 0.2686, 0, 0]], "relaxed_in": "r²SCAN", "starting_structure": "a calculated one from the Materials Project"}, "values": {"log_moment_slope_with_log_volume": 1.44, "hydrostatic_bulk_modulus_GPa": 235}, "ground_state": {"method": "r²SCAN", "program": "dft", "energy_above_hull_meV_per_atom": 77, "magnetic_order": "ferromagnetic"}, "notes_on_the_results": {"notes": ["With 2% less and more volume (steps of 0.02 in ln V), and the shape and atoms relaxed, in the same magnetic order, the pressure changes by +4.94 and −4.48 GPa, which is a bulk modulus of 235 GPa.", "The integral of the spin density's size, which is 1.11 μB per atom, changes by −2.85% when squeezed and by +2.92% when stretched, so d ln m/d ln V is 1.44. The net moment changes by −0.504 and +0.532 μB per formula unit."]}, "run_times": {"this_property": ["r²SCAN relaxation in a fixed cell, 3 runs (29 atoms, 7×7×7 k-mesh, spin-polarised): from 23 s (3 steps) to 57 s (4 steps) on 16 vCPUs (AMD EPYC), summing to 1.8 min."]}}